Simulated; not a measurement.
{"material": "amorphous SiO₂/largely crystalline HfO₂ with an oxide layer of 75% W and 25% Pb", "family": "dipole layers between amorphous silica and largely crystalline hafnia", "design": {"dopant": "Pb", "codopant": "W", "share": 75}, "added_cations_1e14_per_cm2": {"Pb": 1.81, "W": 5.44}, "method": "Learned potentials made this structure. NEP89 quenched the two films, and PET-MAD relaxed them, and then, with every mass set to 25 u, melted the middle of the stack at 5000 K, held it at 3200 K for 4.5 ps, cooled it to 1400 K in 9 ps and then to 100 K, and relaxed it. r²SCAN at 500 eV (PAW, Γ point, dipole correction) then relaxed it for up to 12 steps, towards 0.12 eV/Å. Atoms tagged 0 stayed where the potentials put them, and those tagged 2 moved as one body. The undoped stacks' and crystalline oxides' values were calculated beforehand in the DFT code, with the same PAW files. A threshold shift is the vacuum step of a blank, which is the same stack with a layer of HfO₂, less this stack's.", "check_against_measurements": "This method missed its check: for six elements, differences between mean shifts were 0.32 V off, where 0.25 was allowed and predicting no change gives 0.44. That supports a large change's direction, and not its size. The other quantities are unchecked. No measured shift was compared for Pb. No measured shift was compared for W.", "limits": "There is no silicon channel, gate metal or fixed charge, and the layer was put at the interface by hand. The potentials have no explicit long-range electrostatics. PET-MAD's energies favour large dipoles more than r²SCAN's do, so it probably exaggerates differences between layers. The slab's free faces can set its gap. The melt's height is fixed by an assumed volume for each oxide, which the added thickness mostly repeats.", "note": "This is one small glass. Its step scatters from glass to glass by 0.6 to 1.2 V, depending on the layer, so only the mean of many is a prediction. A state's shares are as the DFT code divides it among the atoms, and another division would give other shares.", "zero_of_the_shifts": "The blank only adds HfO₂ to HfO₂, which should shift nothing, yet its vacuum step lies 0.26 ± 0.05 V from that of the stack with no layer, for an unknown cause. So the zero of these shifts is unsure by about that much, and those from the blank were mostly more negative than the measured ones.", "threshold_shift_of_all_cells_V": {"mean": -0.523, "standard_error": 0.065, "cells": 128, "mean_from_the_stack_with_no_layer": -0.258}, "r2SCAN": {"vacuum_step_hafnia_less_silica_eV": -0.578, "slab_gap_eV": 2.038, "highest_filled_state_shares": {"Si": 0.0, "O": 0.95, "Hf": 0.05, "W": 0.0, "Pb": 0.0}, "lowest_empty_state_shares": {"Si": 0.01, "O": 0.38, "Hf": 0.02, "W": 0.58, "Pb": 0.0}, "threshold_shift_V": -1.727, "largest_force_left_eV_per_angstrom": 0.057, "dopants": {"Pb": {"effective_coordination_number": 4.72, "oxygen_bond_angstrom": 2.489, "share_of_its_oxygens_on_Si": 0.31, "share_of_its_oxygens_on_Hf": 0.54}, "W": {"effective_coordination_number": 4.44, "oxygen_bond_angstrom": 1.832, "share_of_its_oxygens_on_Si": 0.3, "share_of_its_oxygens_on_Hf": 0.44}}, "Si_O_Si_bridges": 43, "oxygens_on_one_Si": 10, "O_O_bonds": 0}, "structure_from_the_learned_potentials": {"cell_angstrom": [10.5, 10.5, 31.0], "elements": "Si O Si Si Si O O Si O O Si O O O O O Si O Si O O O O Si O Si Si O O O O Si O O O Si Si Si O O O Si Si Si Si O Si O O O O O O Si O O Si O O O O O O O O O Si O O Si O O Hf Hf O O O O Hf O Hf O O O O O O O Hf O O O O Hf Hf O O O Hf Hf O O Hf Hf O O O Hf O O O O O O O Hf Hf O Hf O O O O O O O O Hf O Hf O Hf Hf O O Hf O Hf O Hf O Hf Hf O O W W O O O O O O O O O O Pb O W W O O O O O O W W O O Pb", "tags": "0001010000011000011101010110001101000011101101101010110000110100111010112122212111221112112122221221222122112211222122111122111212112112212211111111111111111111111111111111", "positions_angstrom": [[4.517, 4.554, 6.463], [3.075, 4.313, 7.157], [4.161, 9.939, 6.481], [2.373, 6.867, 14.741], [8.043, 7.101, 6.546], [4.225, 0.321, 10.519], [4.951, 3.144, 5.807], [3.866, 0.668, 8.961], [1.1, 3.578, 8.823], [8.564, 9.489, 8.912], [5.426, 1.963, 6.824], [10.399, 9.694, 10.77], [8.796, 5.616, 14.784], [9.339, 2.092, 8.552], [1.422, 2.11, 6.716], [8.844, 5.83, 5.95], [1.598, 0.598, 7.297], [3.745, 7.626, 14.308], [3.818, 9.603, 11.529], [7.912, 10.337, 11.424], [9.036, 8.365, 6.608], [3.812, 5.636, 11.8], [6.899, 2.22, 7.389], [8.646, 4.587, 13.503], [2.257, 0.732, 8.775], [4.85, 6.712, 11.179], [8.807, 9.382, 10.503], [7.51, 6.721, 8.044], [4.508, 1.939, 8.178], [8.569, 0.456, 6.655], [7.548, 3.417, 17.742], [7.753, 7.043, 12.111], [5.689, 4.797, 7.57], [1.918, 3.775, 12.172], [2.621, 10.382, 6.261], [6.006, 6.187, 8.342], [9.541, 4.578, 6.665], [8.461, 1.982, 7.17], [1.102, 7.709, 14.192], [5.574, 6.085, 9.88], [8.448, 7.821, 10.902], [9.264, 9.726, 7.445], [3.16, 4.595, 12.873], [0.48, 9.113, 14.693], [1.624, 3.633, 7.27], [0.028, 9.958, 13.361], [0.741, 10.417, 11.936], [5.227, 0.574, 6.009], [4.07, 8.119, 10.902], [0.638, 4.596, 6.406], [2.256, 9.848, 11.914], [5.017, 7.252, 7.622], [4.287, 9.963, 15.509], [4.759, 8.859, 14.359], [9.304, 4.631, 8.299], [4.519, 5.859, 5.472], [5.155, 7.275, 5.995], [0.322, 10.137, 7.489], [8.371, 5.547, 12.219], [4.71, 9.6, 12.919], [6.736, 7.377, 5.611], [5.857, 1.423, 13.239], [4.384, 8.617, 5.574], [4.37, 9.854, 8.12], [9.95, 3.636, 13.296], [10.002, 3.585, 10.78], [0.422, 3.136, 12.054], [8.979, 3.137, 6.148], [1.654, 9.979, 15.422], [10.008, 3.449, 9.184], [4.408, 3.744, 13.509], [2.534, 1.449, 13.82], [3.663, 2.982, 24.007], [1.879, 1.956, 21.315], [8.907, 1.571, 23.522], [3.666, 1.61, 25.482], [1.916, 4.1, 23.705], [5.328, 0.054, 20.729], [0.165, 2.986, 24.003], [7.108, 2.906, 21.874], [5.3, 3.843, 21.326], [1.734, 5.04, 18.153], [5.412, 1.572, 23.521], [3.661, 6.87, 25.453], [7.865, 7.499, 16.878], [4.564, 7.222, 17.136], [8.719, 10.455, 21.307], [1.918, 9.357, 23.693], [3.939, 2.603, 18.025], [2.065, 0.006, 21.099], [7.164, 4.431, 25.526], [9.258, 3.775, 20.077], [3.66, 4.428, 25.528], [0.167, 8.24, 23.974], [5.412, 5.578, 25.091], [8.912, 4.097, 23.711], [7.013, 8.153, 21.718], [3.67, 9.666, 25.512], [8.917, 0.316, 25.099], [3.654, 9.588, 20.266], [5.412, 4.098, 23.716], [0.166, 4.43, 25.52], [7.167, 8.237, 23.978], [0.586, 1.376, 18.146], [0.163, 6.87, 25.445], [5.409, 6.825, 23.499], [3.587, 2.81, 21.878], [0.204, 9.445, 20.357], [5.421, 9.355, 23.696], [1.916, 6.83, 23.495], [0.039, 1.156, 20.044], [9.699, 8.958, 15.634], [7.161, 1.612, 25.483], [0.168, 9.668, 25.512], [0.166, 1.611, 25.473], [8.846, 1.986, 21.291], [3.668, 8.238, 23.975], [7.161, 6.87, 25.454], [5.22, 9.011, 17.575], [3.687, 8.158, 21.789], [6.51, 5.437, 20.903], [4.889, 3.352, 19.505], [8.908, 6.826, 23.496], [7.17, 9.667, 25.517], [7.077, 9.806, 18.036], [10.446, 3.219, 17.801], [0.167, 2.759, 21.956], [1.915, 5.578, 25.084], [0.368, 9.825, 18.223], [7.161, 2.984, 24.009], [5.46, 8.284, 19.527], [7.104, 9.743, 20.318], [8.914, 5.578, 25.086], [3.686, 9.942, 18.289], [3.938, 5.498, 21.667], [5.419, 0.316, 25.1], [1.92, 1.574, 23.52], [9.02, 9.236, 17.551], [8.916, 9.355, 23.694], [1.919, 0.316, 25.098], [0.271, 7.997, 21.82], [2.097, 6.743, 21.272], [5.333, 6.958, 21.219], [1.855, 8.251, 19.914], [3.564, 6.393, 19.43], [2.959, 0.865, 15.351], [7.519, 6.953, 15.223], [7.274, 3.731, 13.744], [2.158, 1.715, 16.77], [4.342, 2.18, 15.627], [5.516, 1.374, 17.78], [4.123, 4.466, 17.178], [6.877, 1.934, 15.651], [7.618, 1.408, 19.551], [9.59, 5.973, 18.394], [0.923, 5.296, 20.534], [6.196, 8.557, 15.063], [8.743, 6.392, 21.199], [6.121, 7.009, 12.156], [7.341, 1.739, 17.759], [3.268, 5.954, 17.715], [6.197, 5.886, 15.247], [2.315, 2.16, 19.241], [2.203, 6.762, 16.336], [8.078, 7.819, 13.531], [2.426, 5.413, 14.068], [8.961, 8.631, 19.495], [10.459, 4.632, 19.012], [5.82, 2.7, 14.366], [9.019, 0.871, 17.269], [0.562, 1.526, 11.922], [7.93, 10.401, 13.569]]}, "structure_after_r2SCAN": {"cell_angstrom": [10.5, 10.5, 31.0], "elements": "Si O Si Si Si O O Si O O Si O O O O O Si O Si O O O O Si O Si Si O O O O Si O O O Si Si Si O O O Si Si Si Si O Si O O O O O O Si O O Si O O O O O O O O O Si O O Si O O Hf Hf O O O O Hf O Hf O O O O O O O Hf O O O O Hf Hf O O O Hf Hf O O Hf Hf O O O Hf O O O O O O O Hf Hf O Hf O O O O O O O O Hf O Hf O Hf Hf O O Hf O Hf O Hf O Hf Hf O O W W O O O O O O O O O O Pb O W W O O O O O O W W O O Pb", "tags": "0001010000011000011101010110001101000011101101101010110000110100111010112122212111221112112122221221222122112211222122111122111212112112212211111111111111111111111111111111", "positions_angstrom": [[4.517, 4.554, 6.463], [3.075, 4.313, 7.157], [4.161, 9.939, 6.481], [2.283, 7.038, 14.7], [8.043, 7.101, 6.546], [4.23, 0.376, 10.514], [4.951, 3.144, 5.807], [3.866, 0.668, 8.961], [1.1, 3.578, 8.823], [8.564, 9.489, 8.912], [5.426, 1.963, 6.824], [10.373, 9.781, 10.785], [8.712, 5.723, 14.818], [9.339, 2.092, 8.552], [1.422, 2.11, 6.716], [8.844, 5.83, 5.95], [1.598, 0.598, 7.297], [3.657, 7.801, 14.283], [3.788, 9.681, 11.532], [7.863, 10.371, 11.398], [9.036, 8.365, 6.608], [3.777, 5.739, 11.78], [6.899, 2.22, 7.389], [8.595, 4.688, 13.542], [2.257, 0.732, 8.775], [4.841, 6.79, 11.17], [8.797, 9.428, 10.507], [7.51, 6.721, 8.044], [4.508, 1.939, 8.178], [8.569, 0.456, 6.655], [7.391, 3.708, 17.654], [7.753, 7.117, 12.117], [5.689, 4.797, 7.57], [1.854, 3.906, 12.172], [2.621, 10.382, 6.261], [6.006, 6.187, 8.342], [9.541, 4.578, 6.665], [8.461, 1.982, 7.17], [1.004, 7.866, 14.143], [5.555, 6.128, 9.876], [8.466, 7.868, 10.903], [9.264, 9.726, 7.445], [3.096, 4.73, 12.862], [0.424, 9.271, 14.702], [1.624, 3.633, 7.27], [-0.006, 10.129, 13.371], [0.717, 10.524, 11.939], [5.227, 0.574, 6.009], [4.063, 8.201, 10.905], [0.638, 4.596, 6.406], [2.225, 9.936, 11.899], [5.017, 7.252, 7.622], [4.252, 10.131, 15.516], [4.691, 9.015, 14.364], [9.304, 4.631, 8.299], [4.519, 5.859, 5.472], [5.155, 7.275, 5.995], [0.322, 10.137, 7.489], [8.361, 5.622, 12.234], [4.668, 9.735, 12.913], [6.736, 7.377, 5.611], [5.814, 1.553, 13.204], [4.384, 8.617, 5.574], [4.37, 9.854, 8.12], [9.889, 3.715, 13.308], [9.963, 3.642, 10.77], [0.373, 3.233, 12.064], [8.979, 3.137, 6.148], [1.628, 10.076, 15.457], [10.008, 3.449, 9.184], [4.334, 3.861, 13.483], [2.393, 1.558, 13.87], [3.444, 3.422, 24.022], [1.668, 2.352, 21.348], [8.687, 2.012, 23.537], [3.446, 2.05, 25.497], [1.697, 4.54, 23.72], [5.164, 0.442, 20.697], [-0.055, 3.426, 24.018], [6.912, 3.317, 21.876], [5.103, 4.234, 21.361], [1.552, 5.375, 18.153], [5.193, 2.012, 23.536], [3.442, 7.31, 25.468], [7.774, 7.734, 16.851], [4.407, 7.525, 17.148], [8.511, 10.863, 21.326], [1.699, 9.797, 23.708], [3.804, 2.892, 18.092], [1.893, 0.401, 21.117], [6.945, 4.871, 25.541], [9.054, 4.153, 20.048], [3.441, 4.868, 25.543], [-0.052, 8.68, 23.989], [5.193, 6.018, 25.106], [8.693, 4.537, 23.726], [6.817, 8.57, 21.736], [3.45, 10.106, 25.527], [8.697, 0.756, 25.114], [3.478, 9.99, 20.275], [5.192, 4.538, 23.73], [-0.053, 4.871, 25.535], [6.947, 8.677, 23.993], [0.43, 1.726, 18.155], [-0.056, 7.31, 25.46], [5.19, 7.265, 23.514], [3.354, 3.243, 21.887], [0.056, 9.827, 20.357], [5.202, 9.795, 23.711], [1.697, 7.27, 23.51], [-0.135, 1.528, 20.053], [9.634, 9.187, 15.643], [6.942, 2.052, 25.498], [-0.051, 10.108, 25.527], [-0.054, 2.051, 25.488], [8.646, 2.393, 21.298], [3.449, 8.678, 23.99], [6.942, 7.311, 25.469], [5.043, 9.316, 17.626], [3.482, 8.576, 21.802], [6.285, 5.837, 20.924], [4.736, 3.644, 19.554], [8.689, 7.267, 23.511], [6.951, 10.107, 25.532], [6.927, 10.093, 17.984], [10.292, 3.56, 17.816], [-0.044, 3.174, 21.959], [1.696, 6.018, 25.099], [0.221, 10.161, 18.241], [6.942, 3.424, 24.024], [5.234, 8.644, 19.558], [6.95, 10.128, 20.321], [8.694, 6.018, 25.101], [3.517, 10.316, 18.276], [3.716, 5.916, 21.704], [5.2, 0.756, 25.115], [1.7, 2.014, 23.535], [8.895, 9.525, 17.546], [8.697, 9.795, 23.709], [1.7, 0.756, 25.112], [0.064, 8.397, 21.823], [1.906, 7.131, 21.304], [5.13, 7.357, 21.28], [1.688, 8.63, 19.926], [3.369, 6.709, 19.424], [2.86, 1.024, 15.409], [7.437, 7.104, 15.227], [7.205, 3.853, 13.742], [2.019, 1.936, 16.754], [4.255, 2.326, 15.572], [5.382, 1.682, 17.786], [3.96, 4.721, 17.208], [6.79, 2.063, 15.635], [7.465, 1.752, 19.523], [9.426, 6.342, 18.375], [0.711, 5.707, 20.535], [6.162, 8.683, 14.944], [8.552, 6.822, 21.222], [6.121, 7.088, 12.132], [7.204, 2.028, 17.722], [3.117, 6.238, 17.722], [6.114, 6.039, 15.281], [2.151, 2.501, 19.253], [2.079, 6.98, 16.289], [8.076, 7.906, 13.524], [2.374, 5.577, 14.042], [8.787, 9.009, 19.513], [10.282, 5.003, 19.012], [5.739, 2.821, 14.342], [8.894, 1.154, 17.261], [0.559, 1.632, 11.889], [7.847, 10.487, 13.543]]}, "run_times": ["melt and quench of 2 cells with the learned potential PET-MAD, 64 runs (172 atoms): 2,232 to 5,396 s each on 4 vCPUs (AMD EPYC, Intel Xeon).", "r²SCAN relaxation, 128 runs (172 atoms): 120 to 1,000 s each on 16 vCPUs (AMD EPYC, Intel Xeon).", "HSE06 single point, 4 runs (172 atoms): 479 to 562 s each on 16 vCPUs (AMD EPYC)."]}